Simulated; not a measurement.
{"formula": "Li4PoO5", "space_group": "P-1", "property": "relaxed structure and formation energy", "method": {"name": "r²SCAN", "program": "our DFT code", "known_error": "On oxides and halides in our tests, it missed measured formation enthalpies by 0.07 eV per atom and volumes by 1% on average."}, "notes": ["A learned potential took the relaxation's first steps, and DFT finished it. No distortion of lower symmetry was looked for, except any that an order of spins or orbitals brings, so the crystal may be unstable against one.", "The values with spin–orbit coupling rest on a further run, with no atom moved. All the others leave it out. In our tests on six compounds, our DFT code and VASP differed by 0.01 eV per atom on average in the coupling's effect on the formation energy.", "The hull is built from a list of measured and predicted phases of these elements, in the same method. Most of those were relaxed by a learned potential and then loosely by DFT, which in a few left the potential's cell as it was.", "Without spin–orbit coupling, which lowers free atoms of Tl, Pb, Bi and Po, the cohesive energy is too high.", "The density takes Po's mass number as 209.", "A label such as Li1 counts that element's sites, in the structure's order.", "The formation energy is relative to bcc Li, simple cubic Po and O₂ molecules.", "Nearly all the compounds of Po from which the hull is built are copies of like elements' compounds, so a missing competing phase is likelier than usual.", "Polonium has no stable isotope, so this crystal is radioactive."], "caution": "Some of these results are doubtful; see the notes after them.", "values": {"formation_energy_eV_per_atom": -1.666, "energy_above_hull_meV_per_atom": 0, "cohesive_energy_eV_per_atom": 3.93, "band_gap_eV": 1.94, "gap_is_direct": false, "least_direct_gap_eV": 2.11, "density_g_per_cm3": 5.38, "volume_Å3_per_atom": 9.78, "magnetic_order": "none", "formation_energy_with_spin_orbit_eV_per_atom": -1.595, "band_gap_with_spin_orbit_eV": 1.98, "least_direct_gap_with_spin_orbit_eV": 2.15, "dimensions_of_bonding": 3, "is_polar": false, "nearest_neighbours_Å": {"Po–O": 1.99, "Li–O": 2.0}, "neighbours": {"Li1, Li2, Li3 and Li4": "6 O at 2.04 to 2.39 Å [LiO₆ octahedron, uneven bonds, angles 82 to 96°]", "Li5": "6 O at 2.00 to 2.48 Å [LiO₆ octahedron, uneven bonds, angles 81 to 101°]", "Po": "6 O at 1.99 to 2.15 Å [PoO₆ octahedron, angles 80 to 97°]", "O1, O2 and O5": "5 Li at 2.00 to 2.32 Å and 1 Po at 1.99 to 2.01 Å", "O3": "1 Po at 2.02 Å and 5 Li at 2.03 to 2.17 Å", "O4": "4 Li at 2.08 to 2.48 Å and 2 Po at 2.14 and 2.15 Å"}, "shortest_distances_of_other_pairs_Å": {"Li–Li": 2.78, "Li–Po": 2.94, "Po–Po": 3.29}, "lowest_mixture_of_other_formulas": [{"formula": "Li6PoO6", "space_group": "R-3m", "share_of_atoms": 0.867, "formation_energy_eV_per_atom": -1.785, "structure_is_by_analogy": true}, {"formula": "PoO2", "space_group": "Pbca", "share_of_atoms": 0.1, "formation_energy_eV_per_atom": -1.09, "structure_is_by_analogy": true}, {"formula": "O2", "space_group": "C2/m", "share_of_atoms": 0.033, "formation_energy_eV_per_atom": -0.028, "structure_is_from": "the Materials Project"}], "energy_above_that_mixture_meV_per_atom": -9}, "structure": {"cell": {"a": 5.208, "b": 5.266, "c": 7.96, "alpha": 107.48, "beta": 102.16, "gamma": 101.25}, "sites": [["Li", "1a", 0, 0, 0], ["Li", "1f", 0.5, 0, 0.5], ["Li", "2i", 0.0745, 0.1877, 0.6792], ["Li", "2i", 0.2032, 0.3875, 0.3965], ["Li", "2i", 0.2679, 0.6144, 0.1165], ["Po", "2i", 0.3904, 0.7821, 0.7856], ["O", "2i", 0.0658, 0.6023, 0.8486], ["O", "2i", 0.1545, 0.8113, 0.5624], ["O", "2i", 0.2706, 0.0094, 0.2518], ["O", "2i", 0.359, 0.1746, 0.9523], ["O", "2i", 0.4521, 0.419, 0.6618]], "relaxed_in": "r²SCAN", "before_relaxation": {"source": "a guess, made by putting other elements into another crystal's structure, with its cell estimated from like compounds, by learned potentials and a fit to DFT's volumes", "space_group": "P-1", "cell": {"a": 5.208, "b": 5.251, "c": 7.945, "alpha": 107.45, "beta": 102.26, "gamma": 101.24}, "sites": [["Li", "1a", 0, 0, 0], ["Li", "1f", 0.5, 0, 0.5], ["Li", "2i", 0.0739, 0.1857, 0.6816], ["Li", "2i", 0.2009, 0.3891, 0.3948], ["Li", "2i", 0.2652, 0.6178, 0.1166], ["Po", "2i", 0.3911, 0.7778, 0.784], ["O", "2i", 0.0639, 0.5977, 0.8484], ["O", "2i", 0.1538, 0.8081, 0.5597], ["O", "2i", 0.2655, 0.0112, 0.2517], ["O", "2i", 0.359, 0.1749, 0.9501], ["O", "2i", 0.4537, 0.4127, 0.6596]]}}, "notes_on_the_results": {"notes": ["Through its 6 O, each Li shares edges with 8 to 10 Li and 2 to 4 Po, and corners with 3 to 6 Li (Li–O–Li 167 to 176°) and 0 to 3 Po. Through its 6 O, Po shares edges with 11 Li and 1 Po, and corners with 6 Li.", "The PoO₂ in the mixture lies 73 meV per atom below a measured form, which is in space group Fm-3m (COD 1534201).", "Another structure of this formula, one built by analogy with a form of Li₄SeO₅, in space group C2/c, lies 29 meV per atom above the crystal.", "The relaxed crystal is itself among the listed phases, one built by analogy with a form of Li₄TeO₅.", "No moments survive from a start with parallel spins.", "The band gap is indirect, from a point near k = (0.33, 0.17, −0.11) to Γ. The least direct gap lies at Γ. Here k is in the reciprocal axes of the conventional cell.", "Spin–orbit coupling narrows the gap in r²SCAN little, if at all. In our tests on such compounds of Pb, Bi or Po, that gap was typically 20 to 30% narrower than HSE06's, which may itself be too wide."]}, "run_times": {"relaxation_and_ground_state": ["The learned potential PET-MAD, first guess at the structure, which DFT may not use (20 atoms): 12 s on 4 vCPUs (AMD EPYC).", "Our DFT code, r²SCAN single point, 2 runs (20 atoms): 20 s (60 k-points, spin-polarised) and 20 s (216 k-points) on 16 vCPUs (Intel Xeon).", "Our DFT code, r²SCAN single point (20 atoms, 40 k-points): 17 s on 4 vCPUs (Intel Xeon).", "Our DFT code, r²SCAN relaxation (20 atoms, 60 k-points, 11 steps): 63 s on 16 vCPUs (Intel Xeon).", "Our DFT code, r²SCAN single point with band energies, 2 runs (20 atoms, 60 k-points): 13 s (bands at 51 k-points) and 25 s (bands at 215 k-points) on 16 vCPUs (Intel Xeon).", "Our DFT code, r²SCAN single point with band energies (20 atoms, 60 k-points, bands at 15 k-points): 29 s on 4 vCPUs (Intel Xeon).", "Our DFT code, r²SCAN+SOC single point with band energies (20 atoms, 40 k-points, bands at 14 k-points): 26 s on 16 vCPUs (AMD EPYC).", "Together these used 48 vCPU-minutes."]}}